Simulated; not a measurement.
{"formula": "Zn3In2F8", "space_group": "C2/m", "property": "spin–orbit splittings at the band edges", "method": {"name": "r²SCAN with spin–orbit coupling", "program": "dft", "known_error": "In our tests on 11 semiconductors with no atom heavier than tellurium, r²SCAN's split-off energies were typically 5% under the measured ones (in Carrier and Wei, arXiv:cond-mat/0403409), while its gaps are usually too narrow, and its spin splittings have had only one test against measurement (Sakano et al., arXiv:1205.3005)."}, "notes": ["The bands, and so the gap, were made self-consistent with spin–orbit coupling, with no atom moved.", "The crystal has an inversion, which with time reversal keeps every level twofold, so no band's spins are split.", "Coordinates of k are in the reciprocal axes of the conventional cell.", "The remaining notes are on the crystal's structure and ground state.", "The gap of a halide in r²SCAN+rVV10 is typically 25 to 35% too narrow, by our tests."], "values": {"r²SCAN_gap_without_the_coupling_eV": 2.91, "r²SCAN_gap_with_the_coupling_eV": 2.9, "valence_top_at": "near k = (0.22, 0, 0.11)", "conduction_bottom_at": "near k = (1, 0.17, 0)", "valence_spin_splitting_meV": 0, "valence_spin_splitting_coefficient_α_eV_Å": 0, "conduction_spin_splitting_meV": 0, "conduction_spin_splitting_coefficient_α_eV_Å": 0}, "structure": {"cell": {"a": 14.21, "b": 6.067, "c": 5.247, "beta": 108.76}, "sites": [["Zn", "2a", 0, 0, 0], ["Zn", "4h", 0, 0.257, 0.5], ["In", "4i", 0.3077, 0, 0.8385], ["F", "4i", 0.0761, 0, 0.399], ["F", "4i", 0.4137, 0, 0.5643], ["F", "8j", 0.0788, 0.2413, 0.8953]], "relaxed_in": "r²SCAN+rVV10", "starting_structure": "a calculated one from the Alexandria database"}, "ground_state": {"method": "r²SCAN+rVV10", "program": "dft", "energy_above_hull_meV_per_atom": 62, "magnetic_order": "none"}, "notes_on_the_results": {"notes": ["Without the coupling, neither edge is a threefold level that lies clear of the other bands, so no split-off energy is given."]}, "run_times": {"this_property": ["r²SCAN single point, 2 runs (13 atoms): 9 s (48 k-points) and 22 s (200 k-points) on 4 vCPUs (AMD EPYC).", "r²SCAN single point with band energies (13 atoms, 48 k-points, bands at 105 k-points): 7 s on 16 vCPUs (AMD EPYC).", "r²SCAN single point with band energies, 2 runs (13 atoms, 48 k-points): 13 s (bands at 30 k-points) and 16 s (bands at 47 k-points) on 4 vCPUs (AMD EPYC).", "r²SCAN+SOC single point with band energies (13 atoms, 48 k-points, with a search for the band edges over many further k-points): 11 s on 16 vCPUs (AMD EPYC).", "Together these used 8.8 vCPU-minutes."]}}